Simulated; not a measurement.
{"formula": "HfTiMnFe", "space_group": "P4mm", "property": "optical response and colour of a metal", "method": {"name": "r²SCAN", "program": "dft", "known_error": "In our tests on 21 metals, its reflectance near 633 nm missed the measured one by 4 percentage points in the median, but by 19 to 28 in copper, TiN and AuAl₂, and in an earlier test by 38 in VN."}, "notes": ["The spectrum is that of independent particles, without local fields or spin–orbit coupling. The free electrons' damping isn't calculated, but taken as 0.1 eV. The transitions between bands are smeared by 0.1 eV, and their lifetimes, which would smooth peaks and dips, are left out.", "A reflectance is a flat surface's at normal incidence, and the colour is that of its mirror reflection in daylight. They and ε are means over polarisations. The film is free-standing and has that mean ε, and the sunlight is AM1.5G. The sphere is far smaller than the wavelength, and a value for a range is a mean over photon energy. The dip is the lowest clear local minimum from 390 to 750 nm, and its place is only rough.", "These are the figures of the magnetic order that is given, and can change much with that order. The plasma energy and colour can be far off if the moments are false.", "The lowest plasmon is taken as the first energy at which ε₁ rises through zero with an ε₂ under 2, or under 5 if that zero is sharp. The strongest peak of energy loss can lie far higher. Over 8 eV ε₁ often grazes zero, so the plasmon can be many eV wide, and another zero could have counted. Its energy hasn't been tested against measurement.", "The remaining notes are on the crystal's structure and ground state.", "r²SCAN puts the magnetic metals Cr, Fe and Co too low in energy beside many of their compounds, so one that has been made can seem unstable, most of all where that element is among its competing phases.", "r²SCAN can give a metal moments that are too large, or that the real one lacks, and can choose the wrong order."], "values": {"unscreened_plasma_energy_of_free_electrons_eV": 5.41, "least_unscreened_plasma_energy_over_polarisations_eV": 5.13, "polarisation_of_plasmon_and_onset": "none, as they are those of the mean ε", "lowest_plasmon_eV": 17.62, "interband_onset_eV": null, "reflectance_percent": {"450 nm": 46, "550 nm": 45, "633 nm": 45, "650 nm": 46}, "permittivity_at_633_nm": {"ε1": 2.1, "ε2": 14}, "dip_in_reflectance": {"wavelength_nm": 560, "reflectance_percent": 45}, "interband_ε2": {"0.5 eV": 38, "0.75 eV": 27, "1 eV": 21, "1.25 eV": 21, "1.5 eV": 17, "2 eV": 14, "3 eV": 16, "5 eV": 9.8}, "colour_CIELAB": {"L*": 73, "a*": 1, "b*": -1, "C*": 2}, "sunlight_absorbed_by_an_opaque_piece_percent": 44, "daylight_through_a_10_nm_film_percent": 30, "width_of_hyperbolic_range_eV": 0.0, "absorption_of_a_small_sphere_in_water_um2_per_um3": {"400 to 700 nm": 14, "700 to 1350 nm": 7.4}, "mean_interband_ε2_from_800_to_2500_nm": 24}, "structure": {"cell": {"a": 3.113, "c": 6.443}, "sites": [["Hf", "1a", 0, 0, 0], ["Ti", "1a", 0, 0, 0.4715], ["Mn", "1b", 0.5, 0.5, 0.7188], ["Fe", "1b", 0.5, 0.5, 0.2562]], "relaxed_in": "r²SCAN", "starting_structure": "a calculated one from the Alexandria database"}, "ground_state": {"method": "r²SCAN", "program": "dft", "energy_above_hull_meV_per_atom": 85, "magnetic_order": "ferrimagnetic"}, "notes_on_the_results": {"notes": ["The free electrons' plasma energy is 5.41 eV (5.5 across c and 5.1 along c). The mean ε₁ first rises through zero at 1.80 eV, but with an ε₂ of 14 that is too damped to count as a plasmon. The lowest zero that is sharp, or has little loss, is the plasmon at 17.62 eV.", "The mean ε₂ of the transitions between bands is already over 1 at 0.3 eV, the lowest energy that is looked at, so no onset is given. A clear window, in which it stays under 1 just above the plasmon, is looked for only where the plasmon lies under 5 eV.", "At 633 nm, by axis, ε is 3.2 + 13i across c and −0.23 + 16i along c. Depending on the polarisation, it reflects 43% across c and 51% along c, a contrast of 8 points.", "The absorption of a small sphere of it in water has no strong, clear peak between 0.5 and 5 eV, but rises to 54 μm² per μm³ by 5 eV. The sphere's plasmon needs ε₁ near −3.5 and a small ε₂.", "From 1.78 eV to 2.01 eV, ε₁ is negative for one polarisation and positive for another. But to count as hyperbolic it has to be larger in size than ε₂ in both, and no such range is 0.05 eV wide. Within that stretch it comes nearest at 1.81 eV, where ε is 0.89 + 12i across c and −1.4 + 17i along c."]}, "run_times": {"this_property": ["r²SCAN single point with independent-particle optics (4 atoms, 3,150 k-points, 1,575-point k-mesh for the optics, 79 bands, k·p interpolation between the k-points, spin-polarised): 3.8 min on 4 vCPUs (Intel Xeon)."]}}